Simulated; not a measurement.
{"formula": "HfNi7", "space_group": "Fm-3m", "property": "relaxed structure and formation energy", "method": {"name": "r²SCAN", "program": "dft", "known_error": "On magnetic metals in our tests, it missed measured formation enthalpies by 0.08 eV per atom and volumes by 2% on average. Its competing phases and elements may have used any of our builds. Put on one zero, their energies agreed within 0.13 meV per atom in nine of ten, but about one magnetic run in fifty ended in another state."}, "notes": ["A learned potential took the relaxation's first steps, and DFT finished it. No distortion of lower symmetry was looked for, except any that an order of spins or orbitals brings, so the crystal may be unstable against one.", "The values with spin–orbit coupling rest on a further run, with no atom moved and the spins started along c. All the others leave it out.", "The hull is built from a list of measured and predicted phases of these elements, in the same method. Most of those were relaxed by a learned potential and then loosely by DFT, which in a few left the potential's cell as it was.", "In our tests the cohesive energies of 22 transition metals missed by 0.4 eV per atom on average, and a compound carries its elements' errors in proportion.", "The states at the Fermi level are averaged over about 0.1 eV.", "A label such as Ni1 counts that element's sites, in the structure's order.", "The formation energy is relative to hcp Hf and ferromagnetic fcc Ni.", "Our list of phases has no other structure of this formula, so none was compared.", "r²SCAN can give a metal moments that are too large, or that the real one lacks, and can choose the wrong order."], "structure": {"cell": {"a": 7.192}, "sites": [["Hf", "4a", 0, 0, 0], ["Ni", "4b", 0.5, 0.5, 0.5], ["Ni", "24d", 0, 0.25, 0.25]], "relaxed_in": "r²SCAN", "before_relaxation": {"source": "a calculated one from the Alexandria database", "space_group": "Fm-3m", "cell": {"a": 7.263}, "sites": [["Hf", "4a", 0, 0, 0], ["Ni", "4b", 0.5, 0.5, 0.5], ["Ni", "24d", 0, 0.25, 0.25]]}}, "values": {"formation_energy_eV_per_atom": -0.123, "energy_above_hull_meV_per_atom": 127, "cohesive_energy_eV_per_atom": 4.99, "band_gap_eV": 0.0, "states_at_fermi_level_per_eV_per_atom": 0.93, "unenhanced_sommerfeld_coefficient_mJ_per_K2_per_mol_of_atoms": 2.18, "density_g_per_cm3": 10.52, "volume_Å3_per_atom": 11.63, "magnetic_order": "ferromagnetic", "kind_of_order_is_decided_in_this_method": true, "net_moment_μB_per_formula_unit": 3.16, "formation_energy_with_spin_orbit_eV_per_atom": -0.127, "band_gap_with_spin_orbit_eV": 0.0, "states_at_fermi_level_with_spin_orbit_per_eV_per_atom": 0.95, "dimensions_of_bonding": 3, "is_polar": false, "nearest_neighbours_Å": {"Hf–Ni": 2.54, "Ni–Ni": 2.54}, "neighbours": {"Hf": "12 Ni at 2.54 Å [cuboctahedron]", "Ni1": "12 Ni at 2.54 Å [cuboctahedron]", "Ni2": "10 Ni at 2.54 Å and 2 Hf at 2.54 Å [cuboctahedron]"}, "lowest_mixture_of_other_formulas": [{"formula": "HfNi3", "space_group": "P6_3/mmc", "share_of_atoms": 0.5, "formation_energy_eV_per_atom": -0.501}, {"formula": "Ni", "share_of_atoms": 0.5}], "energy_above_that_mixture_meV_per_atom": 127}, "run_times": {"relaxation_and_ground_state": ["The learned potential PET-OMat, first guess at the structure, which DFT may not use (8 atoms): 11 s on 4 vCPUs (AMD EPYC).", "r²SCAN single point, 11 runs (8 atoms): from 9 s (7×7×7 k-mesh, light settings) to 34 s (1,024 k-points, spin-polarised) on 4 vCPUs (Intel Xeon), summing to 2.9 min.", "r²SCAN single point (16 atoms, 216 k-points, spin-polarised, light settings): 26 s on 16 vCPUs (AMD EPYC).", "r²SCAN relaxation (8 atoms, 432 k-points, spin-polarised, 4 steps): 17 s on 4 vCPUs (Intel Xeon).", "r²SCAN single point (16 atoms, 216 k-points, spin-polarised, light settings): 3.9 min on 4 vCPUs (Intel Xeon).", "r²SCAN single point, 3 runs (16 atoms, spin-polarised): from 40 s to 4.2 min (both of those: 256 k-points, light settings) on 16 vCPUs (Intel Xeon), summing to 5.8 min.", "r²SCAN relaxation (16 atoms, 512 k-points, spin-polarised, 4 steps): 2.3 min on 16 vCPUs (Intel Xeon).", "r²SCAN single point with band energies (8 atoms, 1,024 k-points, bands at 96 k-points, spin-polarised): 17 s on 16 vCPUs (Intel Xeon).", "r²SCAN single point with density of states (8 atoms, 6×6×6 k-mesh, 12×12×12 k-mesh for the density of states, spin-polarised): 26 s on 4 vCPUs (Intel Xeon).", "r²SCAN+SOC single point with density of states (8 atoms, 6×6×6 k-mesh, 12×12×12 k-mesh for the density of states): 40 s on 16 vCPUs (Intel Xeon).", "Together these used 3.0 vCPU-hours."]}}